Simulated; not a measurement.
{"step": "Si–H + H₂O → Si–OH + H₂", "site": "a dangling bond on Si, backed by three Si (a model of the Pb1 centre)", "place": "0.6 Å into the Si from interface 2, Si(001) under SiO₂", "stack": "SiO₂ on Si(001)", "series": ["a molecule that takes the H off one passivated site (at H136, a dangling bond on Si, backed by three Si (a model of the Pb1 centre)) in a stack of SiO₂ on Si(001), by the molecule", "the step X–H + H₂O → X–OH + H₂ (X is the site's own atom), at the dangling bonds in a stack of SiO₂ on Si(001)"], "model": "The clean cell has 258 atoms and is 12.2 × 12.2 Å in the plane. It repeats 18 Å of Si and 12 Å of amorphous SiO₂, with no vacuum. In the plane the Si has r²SCAN's lattice constant (a = 5.444 Å). The film is one small, fully bonded network of about 2.3 g/cm³, which stands in for the glass. The channel's atoms with one, two and three bonds to O number 2, 6 and 2 at interface 1, and 4, 5 and 2 at interface 2. The cell is one of 48 networks that were annealed by switching bonds under a model of springs, with six H atoms on chosen sorts of site. The learned potential PET-MAD relaxed the lowest, and r²SCAN chose among eight for a low energy, a clean gap, a small field in the channel and a usual density. The cell was aged until 47 anneals and pushes with PET-MAD proposed nothing that r²SCAN put 0.01 eV lower. r²SCAN then relaxed its atoms and its period. A real interface has many local structures, and this is only one.", "method": "Plane-wave PAW DFT in our DFT code, with waves that fade out about a cutoff of 510 eV and end at 561, the one k-point (¼, ¼, ¼) and 0.01 eV of Gaussian smearing. A model of springs sketched routes for this step, with its possible partners and the sides from which they meet. A learned potential followed those, and proposed 4 routes. The meta-GGA r²SCAN took a single point at each one's top, and relaxed the ends of each, with all atoms free in a fixed lattice. It ran a climbing-image nudged elastic band of five inner images on 3 of them, and the one with about the lowest top is given, with a preference for the named bonds and for low ends. The screened hybrid HSE06 then relaxed that route's ends and band again. The values in the double range-separated hybrid HISS are single points on HSE06's structures. The values in r²SCAN+rVV10 and the GGA RPBE are single points on r²SCAN's structures. The periodic images of each stage's fitted dipole are removed by this study's own model of layered dielectrics. Every functional's start, top and end were solved with a search for lower electronic states. This is one step at one site of one model, and another mechanism can be lower. The energies have no vibrations, tunnelling or temperature.", "known_errors": "Against 10 measured activation energies of H₂'s reaction with dangling bonds and of the H's loss, with zero-point terms, HSE06 was 0.35 eV off on average (16% of their size). That missed our marks, but beat predicting no change between like cases. The others' mean misses were: HISS 0.36 eV (17%), r²SCAN 0.39 eV (18%). At the Si and Ge of a channel, its barriers counted from H₂ in the gas were on average 0.33 eV too low (21%), and its energies to free an H atom 0.48 eV too high (18%). Some of the measured barriers count from H₂ dissolved in the oxide, which could move that first error by 0.1 eV (6%) either way. Those are all in Si, SiGe, SiC or SiO₂, and no other material's, passivant's or step's energy was checked. In 162 cases drawn at random, a wider search from another seed found a top over 0.1 eV lower in r²SCAN for 11, by up to 1.05 eV (65% of its barrier). In 124 cases, VASP's r²SCAN barrier on the same structures differed by 0.01 eV on average (0.9%).", "notes": ["In r²SCAN another route's end, with the products placed otherwise, lies 0.29 eV under this one's, so the barrier from there is that much higher."], "conventions": "The reaction energy is the end's less the start's. Each is this route's own local minimum, with the reactants or the products side by side, and their lowest form can lie well under it. Atoms keep their numbers in the clean stack, but for added ones and the site's own H, which follow those, and z runs across the layers. Each near atom is given in one periodic image, so a bond may cross the cell's edge. An IAO charge is an atom's charge in our DFT code's intrinsic atomic orbitals.", "bonds_in_HSE06": {"broken": ["Si7–H259", "O260–H262"], "formed": ["Si7–O260", "H259–H262"]}, "barrier_eV": {"HSE06": 1.49, "HISS": 1.64, "r²SCAN": 1.51, "r²SCAN+rVV10": 1.5, "RPBE": 1.4}, "reverse_barrier_eV": {"HSE06": 1.54, "HISS": 1.69, "r²SCAN": 1.55, "r²SCAN+rVV10": 1.53, "RPBE": 1.48}, "reaction_energy_eV": {"HSE06": -0.05, "HISS": -0.05, "r²SCAN": -0.04, "r²SCAN+rVV10": -0.03, "RPBE": -0.07}, "eV over the neutral passivated site alone and H₂O in the gas": {"start": {"HSE06": 0.19, "HISS": 0.12, "r²SCAN": -0.04, "r²SCAN+rVV10": -0.24, "RPBE": 0.66}, "top": {"HSE06": 1.68, "HISS": 1.76, "r²SCAN": 1.47, "r²SCAN+rVV10": 1.26, "RPBE": 2.06}, "end": {"HSE06": 0.14, "HISS": 0.07, "r²SCAN": -0.08, "r²SCAN+rVV10": -0.27, "RPBE": 0.59}}, "agreement_of_the_functionals": {"spread_of_the_barrier": "0.24 eV, or 16% of HSE06's barrier", "all_give_the_reaction_energy_one_sign": true}, "paths": {"HSE06": {"distance_along_it_angstrom": [0.0, 1.75, 2.83, 3.58, 5.69, 7.57, 8.93], "uncorrected_energy_eV": [0.0, 0.14, 0.1, 0.12, 0.77, 1.5, -0.05], "lengths_angstrom": {"Si7–H259": [1.48, 1.49, 1.48, 1.48, 1.5, 1.94, 2.69], "Si7–O260": [3.21, 3.33, 3.14, 3.2, 2.59, 1.79, 1.65], "H259–H262": [3.33, 1.75, 2.73, 2.83, 1.84, 1.27, 0.75], "O260–H262": [0.96, 0.96, 0.96, 0.96, 0.96, 1.07, 2.01]}}, "r²SCAN": {"distance_along_it_angstrom": [0.0, 0.86, 1.82, 2.92, 4.21, 5.23, 6.65], "uncorrected_energy_eV": [0.0, 0.11, 0.19, 0.57, 1.15, 1.51, -0.04], "lengths_angstrom": {"Si7–H259": [1.48, 1.48, 1.48, 1.49, 1.54, 1.86, 2.68], "Si7–O260": [3.19, 3.15, 3.18, 2.84, 2.06, 1.81, 1.65], "H259–H262": [3.33, 2.99, 2.28, 1.88, 1.84, 1.23, 0.75], "O260–H262": [0.97, 0.96, 0.96, 0.96, 0.97, 1.09, 2.02]}}}, "hydrogen's_vibrations_in_r²SCAN": {"moving_atoms_with_all_others_held": ["H259", "H262"], "harmonic_modes_per_cm": {"start": [532, 624, 710, 1181, 2212, 3634], "top": ["963i", 479, 851, 1100, 1398, 2109], "end": [333, 355, 517, 585, 736, 4286]}, "zero_point_energy_to_add_eV": {"barrier": {"H": -0.183, "D": -0.13}, "reverse_barrier": {"H": -0.054, "D": -0.038}, "reaction_energy": {"H": -0.129, "D": -0.091}}}, "rates": {"about": "Estimates as (kT/h) exp(−barrier/kT), with any zero-point term above, and with no entropy or tunnelling. They are for atoms that already lie as at that end, so the supply of a reactant isn't in them. A barrier under 0.15 eV has none, nor has a path with no top between its ends, or an end that is held or that lies over a dip. The isotope ratio is from the harmonic partition functions of the modes above. An error of 0.1 eV is a factor of 18 at 125 °C, and of 6 at 400 °C.", "forward at 125 °C": {"log10_per_second": {"HSE06": -3.6, "HISS": -5.5, "r²SCAN": -3.9, "r²SCAN+rVV10": -3.8, "RPBE": -2.5}, "spread_in_decades": 3.0, "rate_over_that_with_D_for_every_moving_H": 5.3}, "forward at 400 °C": {"log10_per_second": {"HSE06": 3.4, "HISS": 2.2, "r²SCAN": 3.2, "r²SCAN+rVV10": 3.3, "RPBE": 4.0}, "spread_in_decades": 1.8, "rate_over_that_with_D_for_every_moving_H": 2.8}, "reverse at 125 °C": {"log10_per_second": {"HSE06": -5.9, "HISS": -7.8, "r²SCAN": -6.0, "r²SCAN+rVV10": -5.8, "RPBE": -5.1}, "spread_in_decades": 2.7, "rate_over_that_with_D_for_every_moving_H": 2.5}, "reverse at 400 °C": {"log10_per_second": {"HSE06": 2.0, "HISS": 0.9, "r²SCAN": 1.9, "r²SCAN+rVV10": 2.1, "RPBE": 2.5}, "spread_in_decades": 1.6, "rate_over_that_with_D_for_every_moving_H": 2.1}}, "electrons_in_HSE06": {"gap of Si, eV": 1.13, "start": {"iao_charges": {"H259": -0.05, "O260": -0.77, "H261": 0.39, "H262": 0.38, "Si7": -0.01}}, "top": {"iao_charges": {"H259": -0.35, "O260": -0.69, "H261": 0.41, "H262": 0.35, "Si7": 0.36}}, "end": {"iao_charges": {"H259": -0.05, "O260": -0.83, "H261": 0.39, "H262": 0.07, "Si7": 0.47}}}, "ends_in_HSE06": {"start": [{"atom": "H259", "bonds_angstrom": {"Si7": 1.478}}, {"atom": "O260", "bonds_angstrom": {"H261": 0.961, "H262": 0.962}, "bond_angles_degrees": [104.6]}, {"atom": "H261", "bonds_angstrom": {"O260": 0.961}}, {"atom": "H262", "bonds_angstrom": {"O260": 0.962}}, {"atom": "Si7", "bonds_angstrom": {"H259": 1.478, "Si17": 2.352, "Si16": 2.355, "Si8": 2.403}, "bond_angles_degrees": [106.9, 108.4, 108.8, 109.7, 110.5, 112.4]}], "end": [{"atom": "H259", "bonds_angstrom": {"H262": 0.75}}, {"atom": "O260", "bonds_angstrom": {"H261": 0.965, "Si7": 1.648}, "bond_angles_degrees": [120.0]}, {"atom": "H261", "bonds_angstrom": {"O260": 0.965}}, {"atom": "H262", "bonds_angstrom": {"H259": 0.75}}, {"atom": "Si7", "bonds_angstrom": {"O260": 1.648, "Si17": 2.348, "Si16": 2.391, "Si8": 2.412}, "bond_angles_degrees": [104.4, 106.8, 108.8, 110.0, 111.8, 114.8]}]}, "near_atoms_in_HSE06_angstrom": {"start": {"H262": [-0.84, 2.46, -1.33], "O260": [-0.22, 1.88, -0.89], "H259": [1.13, 0.02, -0.2], "H261": [0.6, 1.96, -1.39], "Si7": [1.85, 0.36, 1.04], "O204": [-2.06, -0.89, -0.63], "O215": [-0.22, -1.28, -2.56], "Si143": [-1.74, -0.84, -2.21], "Si2": [-2.87, -1.21, 0.77], "Si17": [0.78, 2.06, 2.27], "O240": [-1.86, 0.62, -2.88], "Si16": [1.91, -1.6, 2.35], "O191": [2.46, 0.47, -2.58], "Si12": [-3.0, 0.82, 2.06], "O257": [-1.6, 3.54, 0.67], "O209": [3.15, -1.82, -1.4], "Si14": [-1.8, -2.82, 2.19], "Si23": [-1.14, 1.38, 3.52], "Si4": [-0.04, 3.9, 1.05], "O205": [2.29, 2.92, -1.66], "Si8": [4.08, 1.09, 0.51], "Si25": [0.0, -2.16, 3.62], "Si170": [3.06, -1.02, -2.8], "Si3": [-3.1, 2.95, 0.95], "Si160": [3.3, 1.81, -2.23], "O217": [0.87, 4.5, -0.2], "O235": [4.34, 1.44, -1.05], "Si147": [-2.01, 1.95, -3.76], "O242": [-2.14, 3.18, -2.68], "O234": [-3.77, 3.06, -0.54], "Si174": [2.28, 4.41, -1.01], "O135": [5.16, -0.05, 0.88], "Si36": [-0.57, -0.37, 5.0], "O134": [4.56, 2.34, 1.4], "Si171": [-3.49, 3.76, -1.97]}, "top, those over 0.1 Å from the start": {"H262": [0.0, 0.0, 0.0], "O260": [0.82, 0.52, -0.45], "H259": [-0.19, -0.28, 1.22], "H261": [1.2, 0.29, -1.33], "Si7": [1.63, 0.4, 1.14], "Si17": [0.77, 2.13, 2.42], "O240": [-1.75, 0.7, -2.76], "O257": [-1.5, 3.38, 0.62], "Si8": [3.92, 1.08, 0.51], "O135": [4.98, -0.09, 0.9], "O134": [4.47, 2.31, 1.4]}, "end, those over 0.1 Å from the start": {"H262": [-0.54, -0.36, 0.88], "O260": [0.88, 0.39, -0.34], "H259": [-0.63, -0.49, 1.61], "H261": [1.29, 0.3, -1.2], "Si7": [1.82, 0.46, 1.02], "O240": [-1.74, 0.7, -2.73], "O257": [-1.51, 3.37, 0.63], "Si147": [-1.94, 1.98, -3.68]}}, "other_routes_in_r²SCAN": ["Its top lies 0.10 eV over the given one's.", "Its top lies 0.20 eV over the given one's."], "run_times": ["r²SCAN relaxation in our DFT code (258 atoms): 66 s on 16 vCPUs (AMD EPYC).", "r²SCAN single point with a search for lower states in our DFT code, 4 runs (258 to 261 atoms): 118 to 493 s each on 16 vCPUs (AMD EPYC, Intel Xeon).", "sketches of the reaction's routes from a model of springs: 6 s on 2 vCPUs (AMD EPYC).", "searches for saddles and their ends with a learned potential, and not DFT (261 atoms): 128 s on one shared H100.", "r²SCAN single point in our DFT code, 4 runs (261 atoms): 31 to 80 s each on 16 vCPUs (AMD EPYC, Intel Xeon).", "r²SCAN relaxation of a reaction's end in our DFT code, 8 runs (261 atoms): 89 to 268 s each on 16 vCPUs (AMD EPYC, Intel Xeon).", "r²SCAN elastic band in our DFT code, 3 runs (261 atoms): 975 to 2,816 s each on 16 vCPUs (AMD EPYC, Intel Xeon).", "HSE06 relaxation in our DFT code (258 atoms): 20 s on one H100.", "HSE06 single point with a search for lower states in our DFT code (258 atoms): 34 s on one H200.", "HSE06 relaxation of a reaction's end in our DFT code, 2 runs (261 atoms): 15 to 17 s each on one H100.", "HSE06 elastic band in our DFT code (261 atoms): 5,471 s on 32 vCPUs (Intel Xeon).", "HSE06 single point with a search for lower states in our DFT code, 3 runs (261 atoms): 34 to 35 s each on one H100.", "HISS single point with a search for lower states in our DFT code, 3 runs (261 atoms): 50 s each on one H100.", "HISS single point with a search for lower states in our DFT code (258 atoms): 60 s on one H200.", "RPBE single point with a search for lower states in our DFT code, 4 runs (258 to 261 atoms): 65 to 169 s each on 16 vCPUs (AMD EPYC, Intel Xeon).", "r²SCAN+rVV10 single point with a search for lower states in our DFT code, 4 runs (258 to 261 atoms): 100 to 158 s each on 16 vCPUs (AMD EPYC, Intel Xeon).", "r²SCAN displacements of hydrogen in our DFT code, 3 runs (261 atoms): 332 to 482 s each on 16 vCPUs (AMD EPYC, Intel Xeon)."]}